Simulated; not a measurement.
{"subject": "A step of wet etching: the Ge–Sn bond of GeH₃–SnH₃, attacked in water by HF, with 3 further water molecules", "context": "The cluster is a free molecule that stands for one site of GeSn, with no lattice to hold it. The etchant is met in dilute HF. Clusters and etchants are crossed systematically, so this needn't be a workable etch, and one step's rate isn't a film's etch rate.", "cluster_smiles": "[GeH3:1][SnH3:2]", "etchant_smiles": "[FH:3]", "numbered_atoms": "1 is the centre, 2 leaves it, and 3 or an atom like it attacks. Protons on N, O, S and halogens are free to move, so the names are of the starting forms.", "total_charge": 0, "method": {"search": "A learned potential (OrbMol-v2), with a correction for the solvent that we fitted to DFT, searched at random for the complexes, intermediates and saddles, with protons passing directly or by way of the other molecules. It kept only paths on which the named etchant breaks the named bond, though a water may bind the centre too, and which leave the cluster's other bonds whole. So an attack by another of the molecules, on another bond or on a capping group may be faster. Most of that search ran on a quicker network that we taught to copy the potential, which then refined the lowest. All structures are closed shells, so no path by way of radicals, or of the solid's own electrons and holes, was searched.", "structures_and_vibrations": "B3LYP-D4 in PySCF, in a C-PCM continuum of water with SMD's radii (but at least 2 Å for metals), then converged the lowest candidates, followed each saddle downhill to both its ends by relaxations in short steps, and gave the vibrations, by differences of its forces. Its basis is def2-SVP on H to F, and def2-TZVP on heavier atoms without the main groups' f functions, with diffuse functions on N, chalcogens and halogens. Every structure, vibration and energy here is from DFT or beyond. ", "energies": "Final energies are single points by PySCF, in the def2-TZVPD basis with density fitting, in SMD's continuum of water at 25 °C, with SMD18's radii for Br and I and at least 2 Å for each metal. Elements past Kr have def2's scalar-relativistic core potentials, and there is no other relativity, no spin–orbit coupling and no counterpoise correction. The second continuum is C-PCM, with 1.2 times the van der Waals radii (1.32 Å for H, and at least 2.4 Å for metals) and no surface tensions. The values in a vacuum are on the same structures. There most ions with two or more negative charges don't bind their last electrons, which only the basis holds in. CCSD(T) is a composite estimate of its basis limit in a vacuum, with ωB97M-V's solvation energy added: Hartree–Fock in quadruple zeta, MP2's correlation extrapolated from triple and quadruple zeta (both by PySCF), and Psi4's DLPNO-CCSD(T) less its local MP2 in triple zeta, with its normal cut-offs, but for a tight one on pairs and looser ones on triples. The bases are jun-cc-pV(n+d)Z for H, B to F and Al to Cl, cc-pwCVnZ for the d block, and aug-cc-pwCVnZ less its highest diffuse shell for the heavier p block, with core potentials from Cu on. The d block's outer cores and the heavier p block's d shells are correlated, and other cores are frozen. On 14 small reactions of ours, the local approximation was 0.014 eV (0.6% of their mean size) from canonical CCSD(T) on average, and at most 0.04 eV (3%), and bound every complex a little too weakly.", "charges_and_bond_orders": "Charges, Wiberg's bond orders (both in intrinsic atomic orbitals) and frontier levels are ωB97M-V's in SMD. Atoms are numbered by their lines in that point's own structure, and angles are in degrees.", "free_energies": "A free energy adds to each method's energy the zero-point and thermal terms of a rigid rotor and harmonic oscillator, with Grimme's free-rotor entropy for soft modes, at 1 mol/L. Each state is the lowest arrangement that was found for it, with no symmetry number or entropy of conformers, so values are for one bond. Changes of conformer and of hydrogen bonds, the moves of protons away from an intermediate's centre or within the reactants' and products' complexes, and a metal's uptake of water are all taken to be fast.", "barriers_and_rates": "The barrier is the largest rise in free energy along the path, from the separate reactants, their complex, or any intermediate that is reached before that rise's top. B3LYP-D4, with estimated thermal terms, judges which minima off the path are so reached. But where such a minimum seemed deep enough to raise the barrier, and its way in lay within about 30 kJ/mol of that top, ωB97M-V at 25 °C settles it for all methods. Every method's barrier is along the path that is lowest by ωB97M-V, which needn't be its own lowest. Rates are Eyring's, with no tunnelling or recrossing. The continuum is that of pure water at 25 °C at every temperature, which is a rough stand-in for a hot or concentrated bath, and its own entropy is counted in the energy. Bringing molecules together costs a gas's entropy here, so a barrier from the separate reactants probably grows too fast with temperature, by roughly 15 kJ/mol in 100 K, and these rates give no reliable activation energy."}, "known_errors": "These calculations missed their check against measurements, in every method. On 31 measured rates of molecules in water, ωB97M-V's barriers are 13 kJ/mol (17%) off on average, which is over a hundredfold in rate. It orders 49 of 53 clearly different pairs of molecules' rates rightly, but its differences are about as far off as the measured ones are large. Against 19 etch rates of Si, Ge and their compounds, each taken as one site's barrier, it's 27 kJ/mol (30%) off, and orders only 16 of 21 clear pairs rightly, so it doesn't predict selectivities. Its 22 activation energies are 30 kJ/mol (51%) too low on average. No molecule tested an oxidation, fluoride's attack on Si, or any bond of Si or Ge but Si–O, and nothing tested HfO₂, ZrO₂, a low-k film or any III–V compound but AlN. In our own tests, three new searches in place of the one, with an earlier and less thorough way of following them up, moved 102 barriers by 4 kJ/mol (6%) on average, 13 of them by over 10, and by at most 26. Converging and vibrating the structures again in a triple-zeta basis on every atom moved 21 smaller cases' barriers by 1.2 kJ/mol (1.4%) on average, and by at most 4. The forces leave out the grid's response. Adding it, on a finer grid, moved 34 structures' free energies by 0.3 kJ/mol on average (0.4% of a typical barrier), and by at most 3.", "separate_reactants": {"about": "The zero of every level is the cluster alone at 1 mol/L, and the etchant together with its waters at 1 mol/L, each in the continuum.", "cluster": {"centre": "Ge1", "centre's_charge": 0.16, "centre's_neighbours": [{"atoms": "Ge1–Sn2", "group": "SnH₃, which leaves", "length_ang": 2.61, "bond_order": 0.97, "charge": 0.59}, {"atoms": "Ge1–H3", "group": "H", "length_ang": 1.544, "bond_order": 0.97, "charge": -0.09, "angle_from_the_leaving_atom": 111}, {"atoms": "Ge1–H4", "group": "H", "length_ang": 1.543, "bond_order": 0.97, "charge": -0.09, "angle_from_the_leaving_atom": 110}, {"atoms": "Ge1–H5", "group": "H", "length_ang": 1.543, "bond_order": 0.97, "charge": -0.09, "angle_from_the_leaving_atom": 111}], "highest_filled_eV": -9.477, "lowest_empty_eV": 1.099}, "etchant_with_its_waters": {"molecules": "HF + 3 H₂O", "highest_filled_eV": -11.694}}, "mechanism": "direct: no adduct of the new group was found to lie on the path", "lowest_path_found": [{"point": "the reactants' complex", "molecules": "GeSnH₆ + HF + 3 H₂O", "free_energy_at_25_C_kJ_per_mol": {"ωB97M-V": 30.0, "PBE0-D3(BJ)": 27.5, "r²SCAN-D4": 29.8, "LC-ωPBE-D3(BJ)": 28.9, "CCSD(T)": 31.9, "ωB97M-V in C-PCM": 44.0}, "energy_without_thermal_terms_by_ωB97M-V_kJ_per_mol": -19.6, "centre": "Ge1", "centre's_charge": 0.15, "centre's_neighbours": [{"atoms": "Ge1–Sn2", "group": "SnH₃, which leaves", "length_ang": 2.612, "bond_order": 0.97, "charge": 0.57}, {"atoms": "Ge1–H7", "group": "H", "length_ang": 1.543, "bond_order": 0.97, "charge": -0.09, "angle_from_the_leaving_atom": 111}, {"atoms": "Ge1–H8", "group": "H", "length_ang": 1.541, "bond_order": 0.97, "charge": -0.09, "angle_from_the_leaving_atom": 111}, {"atoms": "Ge1–H9", "group": "H", "length_ang": 1.543, "bond_order": 0.97, "charge": -0.08, "angle_from_the_leaving_atom": 111}], "imaginary_modes_counted_as_real_per_cm": ["21i"]}, {"point": "saddle 1", "what": "Between the two ends of its descents, Ge1–F3 forms, Ge1–Sn2 breaks, H16 moves from F3 to O5 and H17 moves from O5 to O4.", "unstable_mode_per_cm": "126i", "that_mode_mostly_changes": ["Ge1–Sn2"], "free_energy_at_25_C_kJ_per_mol": {"ωB97M-V": 138.5, "PBE0-D3(BJ)": 138.9, "r²SCAN-D4": 132.8, "LC-ωPBE-D3(BJ)": 152.8, "CCSD(T)": 153.6, "ωB97M-V in C-PCM": 154.3}, "energy_without_thermal_terms_by_ωB97M-V_kJ_per_mol": 96.5, "centre": "Ge1", "centre's_charge": 0.86, "centre's_neighbours": [{"atoms": "Ge1–Sn2", "group": "SnH₃, which leaves", "length_ang": 3.834, "bond_order": 0.06, "charge": -0.21}, {"atoms": "Ge1–F3", "group": "F", "length_ang": 1.837, "bond_order": 0.55, "charge": -0.59, "hydrogen_bonds_accepted": 1, "angle_from_the_leaving_atom": 167}, {"atoms": "Ge1–H7", "group": "H", "length_ang": 1.528, "bond_order": 0.94, "charge": -0.09, "angle_from_the_leaving_atom": 68}, {"atoms": "Ge1–H8", "group": "H", "length_ang": 1.527, "bond_order": 0.94, "charge": -0.09, "angle_from_the_leaving_atom": 75}, {"atoms": "Ge1–H9", "group": "H", "length_ang": 1.529, "bond_order": 0.95, "charge": -0.08, "angle_from_the_leaving_atom": 90}], "other_changing_bonds": [{"atoms": "O4–H17", "length_ang": 1.047, "bond_order": 0.61}, {"atoms": "O5–H17", "length_ang": 1.478, "bond_order": 0.22}], "other_imaginary_modes_counted_as_real_per_cm": ["48i"]}, {"point": "intermediate 1", "what": "an intermediate with the bond broken and a new group on the centre", "molecules": "GeH₃F + SnH₃⁻ + H₃O⁺ + 2 H₂O", "free_energy_at_25_C_kJ_per_mol": {"ωB97M-V": 137.2, "PBE0-D3(BJ)": 127.4, "r²SCAN-D4": 116.4, "LC-ωPBE-D3(BJ)": 154.4, "CCSD(T)": 154.4, "ωB97M-V in C-PCM": 147.4}, "energy_without_thermal_terms_by_ωB97M-V_kJ_per_mol": 90.5, "centre": "Ge1", "centre's_charge": 0.69, "centre's_neighbours": [{"atoms": "Ge1–Sn2", "group": "SnH₃, which leaves", "length_ang": 3.628, "bond_order": 0.14, "charge": 0.11}, {"atoms": "Ge1–F3", "group": "F", "length_ang": 2.016, "bond_order": 0.33, "charge": -0.66, "hydrogen_bonds_accepted": 1, "angle_from_the_leaving_atom": 170}, {"atoms": "Ge1–H7", "group": "H", "length_ang": 1.528, "bond_order": 0.94, "charge": -0.1, "angle_from_the_leaving_atom": 85}, {"atoms": "Ge1–H8", "group": "H", "length_ang": 1.529, "bond_order": 0.94, "charge": -0.1, "angle_from_the_leaving_atom": 84}, {"atoms": "Ge1–H9", "group": "H", "length_ang": 1.531, "bond_order": 0.95, "charge": -0.09, "angle_from_the_leaving_atom": 100}]}, {"point": "saddle 2", "what": "Between the two ends of its descents, H16 moves from O4 to Sn2 and H19 moves from O6 to O4.", "unstable_mode_per_cm": "1289i", "that_mode_mostly_changes": ["O4–H16", "Sn2–H16"], "free_energy_at_25_C_kJ_per_mol": {"ωB97M-V": 143.5, "PBE0-D3(BJ)": 141.7, "r²SCAN-D4": 132.5, "LC-ωPBE-D3(BJ)": 152.6, "CCSD(T)": 158.9, "ωB97M-V in C-PCM": 149.1}, "energy_without_thermal_terms_by_ωB97M-V_kJ_per_mol": 106.8, "centre": "Ge1", "centre's_charge": 0.82, "centre's_neighbours": [{"atoms": "Ge1–Sn2", "group": "SnH₃, which leaves", "length_ang": 3.72, "bond_order": 0.07, "charge": 0.18}, {"atoms": "Ge1–F3", "group": "F", "length_ang": 1.856, "bond_order": 0.51, "charge": -0.6, "hydrogen_bonds_accepted": 1, "angle_from_the_leaving_atom": 158}, {"atoms": "Ge1–H7", "group": "H", "length_ang": 1.529, "bond_order": 0.95, "charge": -0.08, "angle_from_the_leaving_atom": 101}, {"atoms": "Ge1–H8", "group": "H", "length_ang": 1.526, "bond_order": 0.94, "charge": -0.09, "angle_from_the_leaving_atom": 67}, {"atoms": "Ge1–H9", "group": "H", "length_ang": 1.527, "bond_order": 0.94, "charge": -0.09, "angle_from_the_leaving_atom": 73}], "other_changing_bonds": [{"atoms": "Sn2–H16", "length_ang": 1.991, "bond_order": 0.57}, {"atoms": "O4–H16", "length_ang": 1.255, "bond_order": 0.36}, {"atoms": "O4–H19", "length_ang": 1.022, "bond_order": 0.67}, {"atoms": "O6–H19", "length_ang": 1.574, "bond_order": 0.17}]}, {"point": "the products' complex", "molecules": "GeH₅OF + SnH₄ + 2 H₂O", "free_energy_at_25_C_kJ_per_mol": {"ωB97M-V": 40.2, "PBE0-D3(BJ)": 57.6, "r²SCAN-D4": 51.6, "LC-ωPBE-D3(BJ)": 43.7, "CCSD(T)": 54.8, "ωB97M-V in C-PCM": 53.5}, "energy_without_thermal_terms_by_ωB97M-V_kJ_per_mol": 0.9, "centre": "Ge1", "centre's_charge": 0.86, "centre's_neighbours": [{"atoms": "Ge1–Sn2", "group": "SnH₄, which leaves", "length_ang": 4.966, "bond_order": 0, "charge": 0.65}, {"atoms": "Ge1–F3", "group": "F", "length_ang": 1.863, "bond_order": 0.5, "charge": -0.66, "hydrogen_bonds_accepted": 0}, {"atoms": "Ge1–O6", "group": "OH₂", "length_ang": 2.433, "bond_order": 0.2, "charge": -0.75, "hydrogen_bonds_accepted": 0}, {"atoms": "Ge1–H7", "group": "H", "length_ang": 1.527, "bond_order": 0.94, "charge": -0.11}, {"atoms": "Ge1–H8", "group": "H", "length_ang": 1.528, "bond_order": 0.94, "charge": -0.11}, {"atoms": "Ge1–H9", "group": "H", "length_ang": 1.529, "bond_order": 0.94, "charge": -0.1}]}], "barrier": {"at_25_C_kJ_per_mol": {"ωB97M-V": 143.5, "PBE0-D3(BJ)": 141.7, "r²SCAN-D4": 132.8, "LC-ωPBE-D3(BJ)": 154.4, "CCSD(T)": 158.9, "ωB97M-V in C-PCM": 154.3}, "range_over_the_methods_kJ_per_mol": 26.1, "that_range_as_percent_of_ωB97M-V's_barrier": 18, "by_ωB97M-V_it_runs": "from the separate reactants to saddle 2", "its_parts_by_ωB97M-V_kJ_per_mol": {"energy_in_a_vacuum": 121.0, "the_continuum": -14.2, "zero_point_energy": -7.7, "thermal_enthalpy": 2.2, "minus_T_times_entropy": 42.1}, "the_same_rise_by_the_structures'_B3LYP-D4_kJ_per_mol": 144.5}, "rates": [{"celsius": 25, "barrier_by_ωB97M-V_kJ_per_mol": 143.5, "log10_of_the_rate_per_second_with_1_mol_per_L_of_etchant": {"ωB97M-V": -12.3, "PBE0-D3(BJ)": -12.0, "r²SCAN-D4": -10.5, "LC-ωPBE-D3(BJ)": -14.3, "CCSD(T)": -15.1, "ωB97M-V in C-PCM": -14.2}, "log10_of_the_dilute_rate_constant_from_the_separate_reactants_by_ωB97M-V_L_per_mol_s": -12.3}, {"celsius": 80, "barrier_by_ωB97M-V_kJ_per_mol": 152.1, "log10_of_the_rate_per_second_with_1_mol_per_L_of_etchant": {"ωB97M-V": -9.6, "PBE0-D3(BJ)": -9.4, "r²SCAN-D4": -8.0, "LC-ωPBE-D3(BJ)": -11.3, "CCSD(T)": -11.9, "ωB97M-V in C-PCM": -11.2}}], "another_path": {"mechanism": "direct: no adduct of the new group was found to lie on the path", "points": ["the reactants' complex", "saddle 1", "intermediate 1", {"point": "held point 1", "what": "No lower saddle was found for this part, in which Ge1–O5 forms. In its place this is the structure relaxed with Ge1–O5 held apart, from which DFT falls to the bonded side when it's let go.", "force_left_on_that_bond_eV_per_ang": 0.1, "free_energy_at_25_C_kJ_per_mol": {"ωB97M-V": 147.8, "PBE0-D3(BJ)": 148.0, "r²SCAN-D4": 139.4, "LC-ωPBE-D3(BJ)": 167.0, "CCSD(T)": 160.4, "ωB97M-V in C-PCM": 166.4}, "energy_without_thermal_terms_by_ωB97M-V_kJ_per_mol": 110.6, "centre": "Ge1", "centre's_charge": 0.88, "centre's_neighbours": [{"atoms": "Ge1–Sn2", "group": "SnH₃, which leaves", "length_ang": 5.174, "bond_order": 0, "charge": -0.09}, {"atoms": "Ge1–F3", "group": "F", "length_ang": 1.837, "bond_order": 0.54, "charge": -0.57, "hydrogen_bonds_accepted": 1, "angle_from_the_leaving_atom": 71}, {"atoms": "Ge1–O5", "group": "OH₂", "length_ang": 3.457, "bond_order": 0, "charge": -0.81, "hydrogen_bonds_accepted": 0, "angle_from_the_leaving_atom": 108}, {"atoms": "Ge1–H7", "group": "H", "length_ang": 1.527, "bond_order": 0.95, "charge": -0.09, "angle_from_the_leaving_atom": 69}, {"atoms": "Ge1–H8", "group": "H", "length_ang": 1.529, "bond_order": 0.95, "charge": -0.08, "angle_from_the_leaving_atom": 173}, {"atoms": "Ge1–H9", "group": "H", "length_ang": 1.528, "bond_order": 0.95, "charge": -0.09, "angle_from_the_leaving_atom": 65}]}, {"point": "intermediate 2", "what": "an intermediate with the bond broken and a new group on the centre", "molecules": "GeH₅OF + SnH₃⁻ + H₃O⁺ + H₂O", "free_energy_at_25_C_kJ_per_mol": {"ωB97M-V": 141.0, "PBE0-D3(BJ)": 142.3, "r²SCAN-D4": 131.7, "LC-ωPBE-D3(BJ)": 162.4, "CCSD(T)": 157.4, "ωB97M-V in C-PCM": 153.2}, "energy_without_thermal_terms_by_ωB97M-V_kJ_per_mol": 92.4, "centre": "Ge1", "centre's_charge": 0.85, "centre's_neighbours": [{"atoms": "Ge1–Sn2", "group": "SnH₃, which leaves", "length_ang": 5.277, "bond_order": 0, "charge": -0.1}, {"atoms": "Ge1–F3", "group": "F", "length_ang": 1.911, "bond_order": 0.44, "charge": -0.6, "hydrogen_bonds_accepted": 1, "angle_from_the_leaving_atom": 69}, {"atoms": "Ge1–O5", "group": "OH₂", "length_ang": 2.373, "bond_order": 0.22, "charge": -0.72, "hydrogen_bonds_accepted": 0, "angle_from_the_leaving_atom": 113}, {"atoms": "Ge1–H7", "group": "H", "length_ang": 1.524, "bond_order": 0.95, "charge": -0.09, "angle_from_the_leaving_atom": 69}, {"atoms": "Ge1–H8", "group": "H", "length_ang": 1.526, "bond_order": 0.95, "charge": -0.09, "angle_from_the_leaving_atom": 164}, {"atoms": "Ge1–H9", "group": "H", "length_ang": 1.525, "bond_order": 0.94, "charge": -0.1, "angle_from_the_leaving_atom": 62}], "imaginary_modes_counted_as_real_per_cm": ["36i"]}, {"point": "saddle 3", "what": "Between the two ends of its descents, H18 moves from O4 to O6 and H19 moves from O6 to Sn2.", "unstable_mode_per_cm": "1303i", "that_mode_mostly_changes": ["O6–H19", "Sn2–H19"], "free_energy_at_25_C_kJ_per_mol": {"ωB97M-V": 142.1, "PBE0-D3(BJ)": 143.4, "r²SCAN-D4": 132.4, "LC-ωPBE-D3(BJ)": 152.6, "CCSD(T)": 159.5, "ωB97M-V in C-PCM": 145.7}, "energy_without_thermal_terms_by_ωB97M-V_kJ_per_mol": 104.4, "centre": "Ge1", "centre's_charge": 0.85, "centre's_neighbours": [{"atoms": "Ge1–Sn2", "group": "SnH₃, which leaves", "length_ang": 4.235, "bond_order": 0, "charge": 0.12}, {"atoms": "Ge1–F3", "group": "F", "length_ang": 1.889, "bond_order": 0.47, "charge": -0.62, "hydrogen_bonds_accepted": 1, "angle_from_the_leaving_atom": 114}, {"atoms": "Ge1–O5", "group": "OH₂", "length_ang": 2.397, "bond_order": 0.21, "charge": -0.72, "hydrogen_bonds_accepted": 0, "angle_from_the_leaving_atom": 66}, {"atoms": "Ge1–H7", "group": "H", "length_ang": 1.526, "bond_order": 0.94, "charge": -0.1, "angle_from_the_leaving_atom": 69}, {"atoms": "Ge1–H8", "group": "H", "length_ang": 1.527, "bond_order": 0.95, "charge": -0.09, "angle_from_the_leaving_atom": 147}, {"atoms": "Ge1–H9", "group": "H", "length_ang": 1.526, "bond_order": 0.94, "charge": -0.1, "angle_from_the_leaving_atom": 50}], "other_changing_bonds": [{"atoms": "Sn2–H19", "length_ang": 2.003, "bond_order": 0.56}, {"atoms": "O4–H18", "length_ang": 1.58, "bond_order": 0.17}, {"atoms": "O6–H18", "length_ang": 1.021, "bond_order": 0.67}, {"atoms": "O6–H19", "length_ang": 1.247, "bond_order": 0.37}]}, "the products' complex"], "barrier_at_25_C_kJ_per_mol": {"ωB97M-V": 147.8, "PBE0-D3(BJ)": 148.0, "r²SCAN-D4": 139.4, "LC-ωPBE-D3(BJ)": 167.0, "CCSD(T)": 160.4, "ωB97M-V in C-PCM": 166.4}}, "net_reaction": {"about": "That bond's reaction with the neutral reagent, between separate molecules in the continuum with no explicit water, each at 1 mol/L but for water, which is pure. Against eight measured equilibria, ωB97M-V's net reactions are 28 kJ/mol (109%) too favourable for the four in which HF replaces a borate's OH, and 6 (47%) off on average for the rest. Against the NBS tables (Wagman et al., J. Phys. Chem. Ref. Data 11, Suppl. 2, 1982), ωB97M-V in SMD hydrates a lone HF 14 kJ/mol (43%) too weakly, and a water 4 kJ/mol (16%) too strongly, which by itself makes the side with HF too high.", "smiles": "F + [GeH3][SnH3] >> [F][GeH3] + [SnH4]", "free_energy_at_25_C_kJ_per_mol": {"ωB97M-V": -15.0, "PBE0-D3(BJ)": -0.6, "r²SCAN-D4": -12.2, "LC-ωPBE-D3(BJ)": -12.1, "CCSD(T)": -3.2, "ωB97M-V in C-PCM": -10.6}, "energy_without_thermal_terms_by_ωB97M-V_kJ_per_mol": -6.0}, "other_saddles_or_held_points": {"about": "These are the structures' own B3LYP-D4 energies, with no thermal terms, above the reactants' complex. None is on the paths above.", "list": [{"between": ["the reactants' complex", "an adduct"], "is_a_saddle": true, "energy_kJ_per_mol": 103.2, "changing_bonds_ang": ["Ge–Sn 3.14", "Ge–F 1.92", "O–H 1.04", "O–H 1.50"]}, {"between": ["the products' complex", "a side reaction's product"], "is_a_saddle": true, "energy_kJ_per_mol": 123.6, "changing_bonds_ang": ["Ge–F 1.85", "Ge–H 2.40", "Sn–H 1.78", "Sn–H 1.99", "O–H 1.25", "O–H 1.02", "O–H 1.57"]}]}, "starts_in_the_search": 8910, "series": ["MH₃–M′H₃, in which what changes is the elements M and M′", "GeH₃–SnH₃ with each etchant"], "structures_ang": {"the separate cluster": ["Ge -0.164 -1.088 -0.749", "Sn 0.156 1.044 0.721", "H -1.612 -1.182 -1.276", "H 0.789 -1.053 -1.963", "H 0.135 -2.367 0.061", "H -0.197 2.469 -0.172", "H 1.773 1.162 1.289", "H -0.880 1.014 2.090"], "the reactants' complex": ["Ge -1.072 -1.896 -0.535", "Sn -2.184 0.359 -1.244", "F 1.277 -0.212 2.638", "O 2.547 -0.800 0.207", "O 1.490 1.583 -0.696", "O 0.181 1.694 1.635", "H 0.184 -2.180 -1.385", "H -0.651 -1.859 0.947", "H -2.052 -3.072 -0.727", "H -1.146 1.270 -2.268", "H -3.653 0.095 -2.094", "H -2.542 1.328 0.131", "H 0.776 0.588 2.242", "H 2.103 -1.549 -0.220", "H 2.141 -0.744 1.096", "H 1.895 0.701 -0.503", "H 0.871 1.427 -1.427", "H -0.765 1.533 1.476", "H 0.600 1.733 0.727"], "saddle 1": ["Ge 0.708 0.094 1.608", "Sn 0.031 3.192 -0.548", "F 0.771 -1.575 2.372", "O -1.458 -1.623 -0.892", "O -0.104 -3.287 0.439", "O -0.035 -0.010 -2.177", "H -0.784 0.272 1.335", "H 1.594 -0.089 0.378", "H 1.285 0.992 2.703", "H -1.516 4.097 -0.467", "H 0.943 4.629 -1.113", "H 0.405 3.546 1.174", "H 0.650 -3.637 -0.063", "H -1.967 -1.109 -0.239", "H -0.835 -0.943 -1.411", "H 0.286 -2.797 1.196", "H -0.874 -2.308 -0.356", "H 0.887 -0.315 -2.221", "H 0.013 0.871 -1.718"], "intermediate 1": ["Ge -1.457 0.903 -0.846", "Sn 0.826 0.677 -3.657", "F -2.466 0.862 0.898", "O 1.255 -0.094 1.921", "O 1.428 -1.406 -0.238", "O -1.074 -0.227 2.743", "H -1.491 -0.623 -0.913", "H -0.291 1.623 -0.168", "H -2.583 1.719 -1.489", "H 1.858 0.192 -2.249", "H 0.237 -1.016 -3.818", "H -0.582 0.992 -2.438", "H 2.199 -1.996 -0.246", "H 1.853 -0.495 2.576", "H 0.244 -0.155 2.297", "H 1.342 -0.636 1.036", "H 1.545 -0.818 -1.025", "H -1.660 0.216 2.056", "H -1.182 0.284 3.560"], "saddle 2": ["Ge 0.720 -0.518 1.776", "Sn 2.532 0.693 -1.239", "F -0.712 -1.098 2.803", "O -0.450 0.203 -2.419", "O -2.877 -1.169 1.114", "O -2.003 0.890 -0.456", "H 1.884 -0.803 2.725", "H 0.567 -1.442 0.571", "H 0.336 0.946 1.576", "H 3.943 -0.217 -1.747", "H 3.272 2.275 -1.067", "H 2.580 0.235 0.484", "H -2.325 0.123 0.086", "H -2.870 -2.025 0.657", "H -0.611 0.837 -3.140", "H 0.721 0.417 -2.018", "H -2.164 -1.236 1.784", "H -1.473 1.421 0.160", "H -1.071 0.469 -1.652"], "the products' complex": ["Ge -0.183 -2.362 -0.856", "Sn -0.678 2.577 -0.725", "F 0.888 -3.407 -1.967", "O 0.234 0.194 2.239", "O 2.386 0.158 0.503", "O -1.576 -1.054 0.650", "H 0.122 -1.001 -1.478", "H 0.484 -2.714 0.473", "H -1.530 -3.008 -1.181", "H -2.002 1.512 -0.939", "H 0.745 1.847 -1.338", "H -0.478 2.924 0.939", "H -0.976 4.030 -1.581", "H 2.033 0.657 -0.253", "H 1.030 0.187 1.654", "H -0.954 -0.569 1.255", "H 2.491 -0.746 0.166", "H -2.020 -0.354 0.144", "H -0.016 1.130 2.294"], "held point 1": ["Ge -0.890 1.550 -1.027", "Sn 1.082 -0.669 3.211", "F 0.918 1.871 -0.977", "O 1.147 -2.152 -0.453", "O -4.265 0.813 -1.144", "O 2.510 -0.053 -0.231", "H -1.393 2.255 0.231", "H -1.289 2.202 -2.352", "H -0.964 0.024 -1.002", "H 2.524 -0.106 2.221", "H -0.020 0.246 2.116", "H 0.916 -2.146 2.158", "H 1.949 0.718 -0.526", "H 0.288 -1.955 -0.864", "H 0.953 -2.239 0.513", "H -3.951 0.271 -1.884", "H -4.005 0.308 -0.357", "H 1.949 -0.925 -0.420", "H 2.540 -0.013 0.787"], "intermediate 2": ["Ge -1.462 1.026 1.093", "Sn 2.521 -2.377 0.459", "F 0.218 1.933 1.010", "O 0.748 -0.262 -2.393", "O -3.570 -0.048 1.273", "O 1.932 1.190 -0.689", "H -1.179 0.255 2.378", "H -2.318 2.287 1.159", "H -1.333 0.301 -0.242", "H 3.201 -0.681 0.291", "H 0.957 -1.693 1.039", "H 1.916 -2.325 -1.257", "H 1.260 1.510 -0.001", "H -0.207 -0.285 -2.213", "H 1.093 -1.114 -2.029", "H -3.492 -1.016 1.257", "H -4.158 0.165 0.529", "H 1.399 0.677 -1.425", "H 2.474 0.456 -0.241"], "saddle 3": ["Ge -0.457 -1.966 0.205", "Sn 1.053 1.881 1.133", "F -1.810 -1.953 -1.114", "O -2.113 0.494 -2.150", "O 1.209 -1.946 1.929", "O 0.303 1.443 -1.999", "H 0.704 -1.606 -0.717", "H -0.618 -3.423 0.634", "H -1.049 -0.872 1.089", "H -0.224 1.988 2.336", "H 2.013 3.262 1.653", "H 2.021 0.630 1.929", "H 1.973 -2.503 1.707", "H -2.076 -0.418 -1.774", "H 0.310 2.325 -2.413", "H 1.568 -1.035 1.981", "H -2.733 0.979 -1.583", "H -0.657 1.101 -2.050", "H 0.584 1.621 -0.797"]}, "run_times": ["search by a learned potential (OrbMol-v2) plus a model of solvation, 2 runs (11 to 19 atoms): 238 to 1,212 s each on 16 vCPUs (AMD EPYC).", "convergence of saddles, with the descents to their ends, by B3LYP-D4 in C-PCM water, in PySCF, 5 runs (19 atoms): 310 to 755 s each on 8 vCPUs (AMD EPYC, Intel Xeon).", "relaxation of the lowest candidates by B3LYP-D4 in C-PCM water, in PySCF, 4 runs (19 atoms): 253 to 363 s each on 8 vCPUs (AMD EPYC, Intel Xeon).", "vibrations by B3LYP-D4 in C-PCM water, in PySCF, 8 runs (19 atoms): 204 to 350 s each on 16 vCPUs (AMD EPYC).", "search by a learned potential (OrbMol-v2) plus a model of solvation, 4 runs (2 to 8 atoms): 11 to 22 s each on 4 vCPUs (AMD EPYC).", "relaxation of the lowest candidates by B3LYP-D4 in C-PCM water, in PySCF, 5 runs (2 to 11 atoms): 12 to 117 s each on 4 vCPUs (AMD EPYC).", "vibrations by B3LYP-D4 in C-PCM water, in PySCF, 5 runs (2 to 11 atoms): 7 to 113 s each on 4 vCPUs (AMD EPYC).", "def2-TZVPD single points in PySCF, in four functionals in SMD water, and in ωB97M-V also in C-PCM and a vacuum, 13 runs (2 to 19 atoms): 11 to 363 s each on 4 vCPUs (AMD EPYC)."]}